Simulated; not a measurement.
{"formula": "Ca3NiIn3Sn2", "space_group": "P-62m", "property": "Mössbauer parameters", "of": {"nucleus": "119Sn"}, "method": {"name": "r²SCAN", "program": "dft", "known_error": "In our tests its isomer shifts missed 27 measured ones by 0.12 mm/s on average, and its splittings were typically a quarter off, and too large for tin(II)."}, "notes": ["The parameters are for atoms at rest. Velocities are for the γ ray of 23.87 keV. The splitting has the sign of eQVzz, for the excited level's tabulated quadrupole moment Q of −132 mb (Stone, IAEA, INDC(NDS)-0833, 2021).", "The isomer shift is against CaSnO₃ or SnO₂, from the density at the nucleus by a straight line that is fitted to the measured shifts of 27 sites. How well it ranks similar crystals hasn't been tested.", "Spin–orbit coupling is left out, which can move the gradients at and beside In and Sn. In our tests it moved some heavy elements' by next to nothing, and Bi's in Bi₂Se₃ by over half."], "values": {"sites": {"Sn": {"isomer_shift_mm_per_s": 1.98, "quadrupole_splitting_mm_per_s": 1.85, "Vzz_1e21_V_per_m2": -22.3, "asymmetry": 0, "Vzz_axis": "along c"}}}, "structure": {"cell": {"a": 7.597, "c": 4.453}, "sites": [["Ca", "3f", 0.4001, 0, 0], ["Ni", "1a", 0, 0, 0], ["In", "3g", 0.7693, 0, 0.5], ["Sn", "2d", "1/3", "2/3", 0.5]], "relaxed_in": "r²SCAN", "starting_structure": "a guess, made by putting other elements into a known structure and scaling its cell"}, "ground_state": {"method": "r²SCAN", "program": "dft", "energy_above_hull_meV_per_atom": 43, "magnetic_order": "none"}, "notes_on_the_results": {"notes": ["By Löwdin's projections, Sn's valence shell holds 1.34 s and 3.12 p electrons, of which the p orbital along the axis of Vzz holds 1.26 electrons, and the two across it 0.93 each on average. These counts move charge from anions to cations, so they compare only between sites with like neighbours, and to about 0.03 electron. In our tests such counts followed large changes of a gradient, but not always those of about 10%. In a few test crystals an s electron was worth about +3.6 mm/s of shift, and a p electron −0.4."]}, "run_times": {"this_property": ["r²SCAN single point with electric field gradients (9 atoms, 2,178 k-points): 24 s on 16 vCPUs (AMD EPYC).", "r²SCAN single point with electric field gradients (9 atoms, 1,134 k-points): 54 s on 4 vCPUs (AMD EPYC).", "r²SCAN single point (9 atoms, 539 k-points): 35 s on 4 vCPUs (AMD EPYC).", "Together these used 12 vCPU-minutes."]}}